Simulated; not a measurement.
{"formula": "Ce8Sb2S15", "space_group": "I4_1cd", "property": "a calculation that gave no result", "of": "relaxed structure and ground state", "method": {"name": "HSE06", "program": "dft", "in_general": "The crystal is relaxed with density functional theory in a plane-wave PAW code, using HSE06, a hybrid functional with a quarter of exact exchange at short range, with spin. DFT starts from a learned potential's guess (PET-MAD or PET-OMat) where that lies near the starting structure, and from the starting structure too where the guess goes far. A few collinear magnetic orders are tried wherever a moment survives, and the relaxation keeps the starting symmetry unless such an order lowers it. All this is at 0 K, for perfectly ordered crystals, without zero-point energy, spin–orbit coupling, a Hubbard U or long-range dispersion forces. Here r²SCAN relaxes each crystal first and searches its magnetic orders. HSE06 then relaxes it again on a coarser k-mesh, and its energy is corrected to the usual mesh by the change that r²SCAN shows between the two. That leaves an error of about 2 meV per atom in an insulator, and up to 20 in a metal. Where both functionals give a crystal no moments and a gap of over 0.15 eV, and r²SCAN shows that the coarser mesh displaces its structure, that is corrected in the same way."}, "notes": ["Its times may leave out other runs that it had begun."], "structure": {"relaxed_in": null, "starting_structure": "a measured one from the Crystallography Open Database", "before_relaxation": {"space_group": "I4_1cd", "cell": {"a": 15.787, "c": 19.799}, "sites": [["Ce", "16b", 0.0189, 0.1498, 0], ["Ce", "16b", 0.0196, 0.3455, 0.8804], ["Ce", "16b", 0.1383, 0.2067, 0.248], ["Ce", "16b", 0.1424, 0.3506, 0.0671], ["Sb", "16b", 0.1028, 0.2844, 0.6651], ["S", "8a", 0, 0, 0.0689], ["S", "16b", 0.0235, 0.1714, 0.3612], ["S", "16b", 0.0267, 0.3267, 0.5164], ["S", "16b", 0.0367, 0.3487, 0.1914], ["S", "16b", 0.038, 0.1475, 0.6945], ["S", "16b", 0.1569, 0.1666, 0.1011], ["S", "16b", 0.1589, 0.2464, 0.9411], ["S", "16b", 0.1606, 0.3267, 0.7778]]}}, "notes_on_the_results": {"notes": ["The electrons did not reach self-consistency."]}, "run_times": {"this_calculation": ["The learned potential PET-MAD, first guess at the structure, which DFT may not use (100 atoms): 19 s on 4 vCPUs (AMD EPYC).", "r²SCAN single point, with its SCF unconverged, 125 runs (100 atoms, spin-polarised): from 13 min (2×2×2 k-mesh, light settings) to 3.6 h (32 k-points) on 16 vCPUs, summing to 111 h.", "r²SCAN single point, 53 runs (100 atoms, spin-polarised): from 1.8 h to 16 h (both of those: 2×2×2 k-mesh, light settings) on 32 vCPUs, summing to 240 h.", "r²SCAN single point (100 atoms, 2×2×2 k-mesh, light settings): 9.2 min on 16 vCPUs (Intel Xeon).", "r²SCAN relaxation, with its SCF unconverged (100 atoms, 2×2×2 k-mesh, spin-polarised): 26 min on 16 vCPUs (AMD EPYC).", "r²SCAN relaxation (100 atoms, 2×2×2 k-mesh, spin-polarised, 8 steps): 3.6 h on 32 vCPUs (AMD EPYC).", "r²SCAN single point, out of memory, 37 runs (100 atoms, 2×2×2 k-mesh, spin-polarised, light settings): 2 to 10 s each on 32 vCPUs, summing to 2.4 min.", "HSE06 single point, with its SCF unconverged, 8 runs (100 atoms, 1 k-point, spin-polarised): 7.2 to 25 min each on 32 vCPUs (Intel Xeon), summing to 1.8 h.", "PBEsol+U single point, with its SCF unconverged, 5 runs (100 atoms, 1 k-point, spin-polarised): 31 min to 1.8 h each on 16 vCPUs (Intel Xeon), summing to 5.1 h.", "PBEsol+U single point, stopped by an error (100 atoms, 1 k-point, spin-polarised): 76 min on 16 vCPUs (Intel Xeon).", "Together these used 9760 vCPU-hours."]}}